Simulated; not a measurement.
{"material": "amorphous Si₀.₈Al₀.₂O₁.₆₃N₀.₁₈ on 4H-SiC", "family": "amorphous insulators on GaN and silicon carbide", "design": {"channel": "4H-SiC", "host": "Si", "guest": "Al", "share": 0.2, "nitrogen": 0.1}, "what": "one periodic stack of amorphous Si₀.₈Al₀.₂O₁.₆₃N₀.₁₈ and 4H-SiC(0001), with two interfaces", "formula": "Al8C120H24N8O76Si152", "method": "Quenched from the melt with the learned potential PET-MAD, and partly relaxed in r²SCAN with the channel's inner planes held. The barriers use this stack's line-up, HSE06 edges for the channel, and dielectric-dependent PBE0 edges for the vibrating glass. The channel is two mirrored halves, whose backs are capped with hydrogen and face each other across a gap.", "check_against_measurements": {"summary": "Barriers for holes were compared with 18 photoemission values from three groups, mostly of simple oxides on GaN. A change of insulator within one group's values was 0.63 eV off, against 1.03 eV for predicting no change, but among the metal oxides alone it was hardly better than predicting no change. Barriers for electrons failed the same check (1.6 eV off, no better than no change), and oxynitrides, the interface's own dipole and the other properties are unchecked.", "properties": {"barrier for holes": {"bar": "missed, with an error in a change of 0.63 eV, where 0.5 was allowed and predicting no change gives 1.03", "least_change_taken_as_resolved": "0.65 eV"}}, "failed": {"barrier for electrons": "an error in a change of 1.63 eV, against a bar of 0.50 and 1.60 for predicting no change"}}, "known_limit": "Against 12 measured cases on GaN and SiC, ten of this method's conduction edges were within about 0.8 eV, as often high as low. MgO's was about 3 eV too low, and that of an oxide of Al and Ti 1.5 eV too high. So a change in the barrier for electrons between insulators was no better than predicting none.", "caveats": ["By our own rule, a cell is partly crystallised if its cations' strongest Bragg peak is over half a perfect crystal's. Glassy ones have 0.15 to 0.4 of it, and some lie between.", "The hybrid's gaps of these glasses can miss those of real films by about 2 eV either way. Silica's is 9.9 eV against a measured 8.9 (Afanas'ev and Stesmans, 2000), and MgO's barriers on GaN are 2.3 eV for holes and 0.1 for electrons, against a measured 1.2 and 2.8 (Supardan and colleagues, 2019)."], "against_photoemission": "This very pair wasn't compared. In the check's SiO₂ on 4H-SiC, the insulator's conduction edge over the channel's valence edge is 0.13 eV above one group's measured value, and the barrier for holes is 0.88 eV above one group's measured value. Nitrogen moves the valence edge, and this design may miss by another amount.", "quench_ps": 13.8, "partly_crystallised": false, "strongest_bragg_peak_of_the_cations": 0.175, "barriers_ev": {"electrons": 1.332, "holes": 3.752}, "r2scan_gap_at_one_k_point_ev": 1.426, "largest_force_left_ev_angstrom": 0.095, "structure_from_learned_potential": {"lattice_angstrom": [[9.228, 5.328, 0.0], [-9.228, 5.328, 0.0], [0.0, 0.0, 46.446]], "sites_fractional": [["Si", 0.0057, 0.5065, 0.5894], ["Si", 0.1726, 0.8384, 0.5889], ["Si", 0.0006, 0.0084, 0.5893], ["Si", 0.1666, 0.3364, 0.5884], ["Si", 0.3403, 0.6666, 0.5922], ["Si", 0.3355, 0.1746, 0.5937], ["Si", 0.5102, 0.5063, 0.5898], ["Si", 0.6722, 0.8381, 0.5906], ["Si", 0.5058, 0.004, 0.5888], ["Si", 0.6718, 0.3395, 0.5887], ["Si", 0.847, 0.6741, 0.5909], ["Si", 0.8337, 0.1719, 0.5868], ["C", 0.1753, 0.671, 0.5765], ["C", 0.3383, 0.0084, 0.5782], ["C", 0.1712, 0.1709, 0.5767], ["C", 0.3388, 0.5016, 0.5773], ["C", 0.5029, 0.8343, 0.5771], ["C", 0.5007, 0.3357, 0.5771], ["C", 0.6759, 0.672, 0.5771], ["C", 0.8339, 0.0035, 0.5752], ["C", 0.6681, 0.1712, 0.5753], ["C", 0.8397, 0.5056, 0.5755], ["C", 0.0058, 0.842, 0.5767], ["C", 0.0028, 0.3394, 0.5751], ["Si", 0.1686, 0.6672, 0.536], ["Si", 0.334, 0.0021, 0.5364], ["Si", 0.1681, 0.1672, 0.536], ["Si", 0.3344, 0.5004, 0.5361], ["Si", 0.4999, 0.8329, 0.5362], ["Si", 0.499, 0.3333, 0.5362], ["Si", 0.6686, 0.6675, 0.5362], ["Si", 0.833, 0.9998, 0.5353], ["Si", 0.6668, 0.1674, 0.5351], ["Si", 0.8345, 0.5011, 0.5356], ["Si", 0.0003, 0.8345, 0.5359], ["Si", 0.0004, 0.3348, 0.5351], ["C", 0.1667, 0.5, 0.5224], ["C", 0.3333, 0.8333, 0.5224], ["C", 0.1667, 1.0, 0.5224], ["C", 0.3333, 0.3333, 0.5224], ["C", 0.5, 0.6667, 0.5224], ["C", 0.5, 0.1667, 0.5224], ["C", 0.6667, 0.5, 0.5224], ["C", 0.8333, 0.8333, 0.5224], ["C", 0.6667, 1.0, 0.5224], ["C", 0.8333, 0.3333, 0.5224], ["C", 0.0, 0.6667, 0.5224], ["C", 0.0, 0.1667, 0.5224], ["Si", 0.1667, 0.5, 0.4816], ["Si", 0.3333, 0.8333, 0.4816], ["Si", 0.1667, 1.0, 0.4816], ["Si", 0.3333, 0.3333, 0.4816], ["Si", 0.5, 0.6667, 0.4816], ["Si", 0.5, 0.1667, 0.4816], ["Si", 0.6667, 0.5, 0.4816], ["Si", 0.8333, 0.8333, 0.4816], ["Si", 0.6667, 1.0, 0.4816], ["Si", 0.8333, 0.3333, 0.4816], ["Si", 0.0, 0.6667, 0.4816], ["Si", 0.0, 0.1667, 0.4816], ["C", 0.1667, 0.6667, 0.468], ["C", 0.3333, 0.0, 0.468], ["C", 0.1667, 0.1667, 0.468], ["C", 0.3333, 0.5, 0.468], ["C", 0.5, 0.8333, 0.468], ["C", 0.5, 0.3333, 0.468], ["C", 0.6667, 0.6667, 0.468], ["C", 0.8333, 0.0, 0.468], ["C", 0.6667, 0.1667, 0.468], ["C", 0.8333, 0.5, 0.468], ["C", 0.0, 0.8333, 0.468], ["C", 0.0, 0.3333, 0.468], ["Si", 0.1667, 0.6667, 0.4274], ["Si", 0.3333, 0.0, 0.4274], ["Si", 0.1667, 0.1667, 0.4274], ["Si", 0.3333, 0.5, 0.4274], ["Si", 0.5, 0.8333, 0.4274], ["Si", 0.5, 0.3333, 0.4274], ["Si", 0.6667, 0.6667, 0.4274], ["Si", 0.8333, 0.0, 0.4274], ["Si", 0.6667, 0.1667, 0.4274], ["Si", 0.8333, 0.5, 0.4274], ["Si", 0.0, 0.8333, 0.4274], ["Si", 0.0, 0.3333, 0.4274], ["C", 1.0, 0.5, 0.414], ["C", 0.1667, 0.8333, 0.414], ["C", 0.0, 0.0, 0.414], ["C", 0.1667, 0.3333, 0.414], ["C", 0.3333, 0.6667, 0.414], ["C", 0.3333, 0.1667, 0.414], ["C", 0.5, 0.5, 0.414], ["C", 0.6667, 0.8333, 0.414], ["C", 0.5, 1.0, 0.414], ["C", 0.6667, 0.3333, 0.414], ["C", 0.8333, 0.6667, 0.414], ["C", 0.8333, 0.1667, 0.414], ["Si", 1.0, 0.5, 0.3732], ["Si", 0.1667, 0.8333, 0.3732], ["Si", 0.0, 0.0, 0.3732], ["Si", 0.1667, 0.3333, 0.3732], ["Si", 0.3333, 0.6667, 0.3732], ["Si", 0.3333, 0.1667, 0.3732], ["Si", 0.5, 0.5, 0.3732], ["Si", 0.6667, 0.8333, 0.3732], ["Si", 0.5, 1.0, 0.3732], ["Si", 0.6667, 0.3333, 0.3732], ["Si", 0.8333, 0.6667, 0.3732], ["Si", 0.8333, 0.1667, 0.3732], ["C", 0.1667, 0.6667, 0.3596], ["C", 0.3333, 0.0, 0.3596], ["C", 0.1667, 0.1667, 0.3596], ["C", 0.3333, 0.5, 0.3596], ["C", 0.5, 0.8333, 0.3596], ["C", 0.5, 0.3333, 0.3596], ["C", 0.6667, 0.6667, 0.3596], ["C", 0.8333, 0.0, 0.3596], ["C", 0.6667, 0.1667, 0.3596], ["C", 0.8333, 0.5, 0.3596], ["C", 0.0, 0.8333, 0.3596], ["C", 0.0, 0.3333, 0.3596], ["H", 0.1667, 0.6667, 0.3366], ["H", 0.3333, 0.0, 0.3366], ["H", 0.1667, 0.1667, 0.3366], ["H", 0.3333, 0.5, 0.3366], ["H", 0.5, 0.8333, 0.3366], ["H", 0.5, 0.3333, 0.3366], ["H", 0.6667, 0.6667, 0.3366], ["H", 0.8333, 0.0, 0.3366], ["H", 0.6667, 0.1667, 0.3366], ["H", 0.8333, 0.5, 0.3366], ["H", 0.0, 0.8333, 0.3366], ["H", 0.0, 0.3333, 0.3366], ["Si", 0.0019, 0.5031, 0.9989], ["Si", 0.163, 0.8313, 0.0014], ["Si", 0.0025, 0.0002, 0.999], ["Si", 0.1886, 0.3449, 0.9998], ["Si", 0.3295, 0.6694, 0.002], ["Si", 0.331, 0.1628, 0.9981], ["Si", 0.4625, 0.4806, 0.9991], ["Si", 0.6612, 0.8276, 0.9977], ["Si", 0.4979, 0.0017, 0.0002], ["Si", 0.6612, 0.3334, 0.0], ["Si", 0.8239, 0.6655, 0.998], ["Si", 0.8252, 0.1678, 0.9963], ["C", 0.1624, 0.6665, 0.0153], ["C", 0.3304, 0.9987, 0.0135], ["C", 0.1663, 0.1661, 0.0131], ["C", 0.3289, 0.5102, 0.018], ["C", 0.5006, 0.836, 0.0127], ["C", 0.4939, 0.3313, 0.0128], ["C", 0.6537, 0.6582, 0.0114], ["C", 0.8305, 0.0001, 0.0102], ["C", 0.6652, 0.1687, 0.014], ["C", 0.8315, 0.5011, 0.0115], ["C", 0.9937, 0.8305, 0.0131], ["C", 0.0021, 0.3324, 0.0093], ["Si", 0.1657, 0.666, 0.0549], ["Si", 0.333, 0.0003, 0.0541], ["Si", 0.1667, 0.1665, 0.0537], ["Si", 0.3331, 0.5017, 0.0562], ["Si", 0.5007, 0.8337, 0.0539], ["Si", 0.4988, 0.3332, 0.0537], ["Si", 0.6633, 0.6643, 0.0531], ["Si", 0.8328, 0.0004, 0.0528], ["Si", 0.6667, 0.167, 0.0542], ["Si", 0.8333, 0.5007, 0.0534], ["Si", 0.9986, 0.8326, 0.0539], ["Si", 0.0007, 0.3329, 0.0527], ["C", 0.1667, 0.5, 0.0676], ["C", 0.3333, 0.8333, 0.0676], ["C", 0.1667, 1.0, 0.0676], ["C", 0.3333, 0.3333, 0.0676], ["C", 0.5, 0.6667, 0.0676], ["C", 0.5, 0.1667, 0.0676], ["C", 0.6667, 0.5, 0.0676], ["C", 0.8333, 0.8333, 0.0676], ["C", 0.6667, 1.0, 0.0676], ["C", 0.8333, 0.3333, 0.0676], ["C", 0.0, 0.6667, 0.0676], ["C", 0.0, 0.1667, 0.0676], ["Si", 0.1667, 0.5, 0.1084], ["Si", 0.3333, 0.8333, 0.1084], ["Si", 0.1667, 1.0, 0.1084], ["Si", 0.3333, 0.3333, 0.1084], ["Si", 0.5, 0.6667, 0.1084], ["Si", 0.5, 0.1667, 0.1084], ["Si", 0.6667, 0.5, 0.1084], ["Si", 0.8333, 0.8333, 0.1084], ["Si", 0.6667, 1.0, 0.1084], ["Si", 0.8333, 0.3333, 0.1084], ["Si", 0.0, 0.6667, 0.1084], ["Si", 0.0, 0.1667, 0.1084], ["C", 0.1667, 0.6667, 0.122], ["C", 0.3333, 0.0, 0.122], ["C", 0.1667, 0.1667, 0.122], ["C", 0.3333, 0.5, 0.122], ["C", 0.5, 0.8333, 0.122], ["C", 0.5, 0.3333, 0.122], ["C", 0.6667, 0.6667, 0.122], ["C", 0.8333, 0.0, 0.122], ["C", 0.6667, 0.1667, 0.122], ["C", 0.8333, 0.5, 0.122], ["C", 0.0, 0.8333, 0.122], ["C", 0.0, 0.3333, 0.122], ["Si", 0.1667, 0.6667, 0.1626], ["Si", 0.3333, 0.0, 0.1626], ["Si", 0.1667, 0.1667, 0.1626], ["Si", 0.3333, 0.5, 0.1626], ["Si", 0.5, 0.8333, 0.1626], ["Si", 0.5, 0.3333, 0.1626], ["Si", 0.6667, 0.6667, 0.1626], ["Si", 0.8333, 0.0, 0.1626], ["Si", 0.6667, 0.1667, 0.1626], ["Si", 0.8333, 0.5, 0.1626], ["Si", 0.0, 0.8333, 0.1626], ["Si", 0.0, 0.3333, 0.1626], ["C", 1.0, 0.5, 0.1761], ["C", 0.1667, 0.8333, 0.1761], ["C", 0.0, 0.0, 0.1761], ["C", 0.1667, 0.3333, 0.1761], ["C", 0.3333, 0.6667, 0.1761], ["C", 0.3333, 0.1667, 0.1761], ["C", 0.5, 0.5, 0.1761], ["C", 0.6667, 0.8333, 0.1761], ["C", 0.5, 1.0, 0.1761], ["C", 0.6667, 0.3333, 0.1761], ["C", 0.8333, 0.6667, 0.1761], ["C", 0.8333, 0.1667, 0.1761], ["Si", 1.0, 0.5, 0.2168], ["Si", 0.1667, 0.8333, 0.2168], ["Si", 0.0, 0.0, 0.2168], ["Si", 0.1667, 0.3333, 0.2168], ["Si", 0.3333, 0.6667, 0.2168], ["Si", 0.3333, 0.1667, 0.2168], ["Si", 0.5, 0.5, 0.2168], ["Si", 0.6667, 0.8333, 0.2168], ["Si", 0.5, 1.0, 0.2168], ["Si", 0.6667, 0.3333, 0.2168], ["Si", 0.8333, 0.6667, 0.2168], ["Si", 0.8333, 0.1667, 0.2168], ["C", 0.1667, 0.6667, 0.2304], ["C", 0.3333, 0.0, 0.2304], ["C", 0.1667, 0.1667, 0.2304], ["C", 0.3333, 0.5, 0.2304], ["C", 0.5, 0.8333, 0.2304], ["C", 0.5, 0.3333, 0.2304], ["C", 0.6667, 0.6667, 0.2304], ["C", 0.8333, 0.0, 0.2304], ["C", 0.6667, 0.1667, 0.2304], ["C", 0.8333, 0.5, 0.2304], ["C", 0.0, 0.8333, 0.2304], ["C", 0.0, 0.3333, 0.2304], ["H", 0.1667, 0.6667, 0.2535], ["H", 0.3333, 0.0, 0.2535], ["H", 0.1667, 0.1667, 0.2535], ["H", 0.3333, 0.5, 0.2535], ["H", 0.5, 0.8333, 0.2535], ["H", 0.5, 0.3333, 0.2535], ["H", 0.6667, 0.6667, 0.2535], ["H", 0.8333, 0.0, 0.2535], ["H", 0.6667, 0.1667, 0.2535], ["H", 0.8333, 0.5, 0.2535], ["H", 0.0, 0.8333, 0.2535], ["H", 0.0, 0.3333, 0.2535], ["O", 0.0494, 0.3697, 0.7364], ["O", 0.019, 0.5301, 0.6247], ["Si", 0.4848, 0.5308, 0.8341], ["O", 0.6269, 0.9269, 0.8033], ["N", 0.8675, 0.6666, 0.6282], ["Si", 0.6571, 0.2707, 0.75], ["Si", 0.5378, 0.2203, 0.6987], ["O", 0.0495, 0.6915, 0.8751], ["O", 0.0667, 0.0788, 0.7652], ["O", 0.0732, 0.6301, 0.7521], ["Si", 0.0338, 0.9769, 0.9296], ["N", 0.6343, 0.979, 0.6763], ["O", 0.7779, 0.2274, 0.815], ["N", 0.5787, 0.1517, 0.8599], ["Si", 0.6099, 0.9988, 0.7109], ["Si", 0.1709, 0.8033, 0.8979], ["Al", 0.2042, 0.2016, 0.8834], ["Si", 0.2969, 0.2222, 0.6636], ["O", 0.7865, 0.1699, 0.961], ["O", 0.8558, 0.8923, 0.6774], ["O", 0.1356, 0.3217, 0.6234], ["O", 0.8626, 0.8753, 0.9216], ["O", 0.6256, 0.3623, 0.722], ["O", 0.3673, 0.3801, 0.9118], ["O", 0.4973, 0.5942, 0.7311], ["O", 0.1895, 0.3156, 0.8566], ["Si", 0.1765, 0.6763, 0.9535], ["O", 0.8506, 0.4353, 0.851], ["Si", 0.527, 0.4882, 0.8989], ["O", 0.326, 0.6772, 0.6964], ["O", 0.9041, 0.4902, 0.7089], ["O", 0.9238, 0.0775, 0.8216], ["Si", 0.0307, 0.6781, 0.6391], ["O", 0.6986, 0.4977, 0.676], ["Si", 0.2544, 0.7809, 0.6888], ["O", 0.9919, 0.0409, 0.6238], ["O", 0.6077, 0.3955, 0.892], ["O", 0.5222, 0.0114, 0.6236], ["O", 0.6756, 0.8393, 0.6253], ["O", 0.582, 0.1658, 0.9172], ["O", 0.141, 0.0907, 0.675], ["Si", 0.1374, 0.8053, 0.7458], ["O", 0.3151, 0.6712, 0.9667], ["Si", 0.1761, 0.8683, 0.8133], ["Al", 0.2962, 0.2738, 0.9431], ["Si", 0.0135, 0.5826, 0.8483], ["O", 0.4923, 0.849, 0.8515], ["O", 0.0237, 0.8397, 0.7301], ["O", 0.0255, 0.0568, 0.8738], ["N", 0.7561, 0.8044, 0.7617], ["O", 0.3262, 0.9058, 0.8824], ["Si", 0.9859, 0.1846, 0.6355], ["O", 0.6238, 0.6232, 0.9199], ["O", 0.8436, 0.12, 0.7697], ["Si", 0.6336, 0.1676, 0.9501], ["Si", 0.6192, 0.8442, 0.8334], ["O", 0.5781, 0.4929, 0.7703], ["O", 0.8606, 0.1909, 0.8649], ["O", 0.3225, 0.2329, 0.7828], ["O", 0.1916, 0.6958, 0.9194], ["Si", 0.4809, 0.7044, 0.71], ["O", 0.1377, 0.152, 0.9218], ["O", 0.5989, 0.6903, 0.8223], ["O", 0.8142, 0.6768, 0.9625], ["O", 0.5362, 0.5214, 0.6263], ["Si", 0.7628, 0.2533, 0.8497], ["Si", 0.975, 0.469, 0.7391], ["Al", 0.6812, 0.9173, 0.7695], ["Si", 0.1886, 0.0668, 0.7853], ["O", 0.8247, 0.3685, 0.7575], ["O", 0.3533, 0.1672, 0.8828], ["O", 0.1603, 0.8237, 0.6237], ["O", 0.9632, 0.1789, 0.6697], ["O", 0.3343, 0.1569, 0.9631], ["O", 0.1248, 0.5229, 0.8439], ["O", 0.5894, 0.192, 0.6683], ["Si", 0.6465, 0.6344, 0.7498], ["O", 0.671, 0.3529, 0.623], ["O", 0.5084, 0.018, 0.9651], ["O", 0.7606, 0.6289, 0.7269], ["O", 0.0987, 0.6962, 0.6719], ["N", 0.5896, 0.132, 0.7245], ["O", 0.5634, 0.2487, 0.7779], ["Si", 0.5218, 0.2184, 0.8891], ["O", 0.5175, 0.4037, 0.8221], ["N", 0.1982, 0.9105, 0.7758], ["O", 0.6622, 0.8117, 0.9623], ["O", 0.0535, 0.7018, 0.8209], ["Al", 0.9304, 0.9128, 0.7451], ["O", 0.3536, 0.6455, 0.6271], ["Si", 0.9813, 0.0516, 0.6854], ["O", 0.9534, 0.0658, 0.7201], ["Al", 0.417, 0.5561, 0.6499], ["O", 0.3292, 0.1847, 0.6302], ["O", 0.3891, 0.2113, 0.6914], ["O", 0.5457, 0.6864, 0.6772], ["Al", 0.6931, 0.8527, 0.6619], ["O", 0.7494, 0.9059, 0.8567], ["O", 0.3355, 0.5016, 0.8183], ["Si", 0.1742, 0.4111, 0.8321], ["Si", 0.4377, 0.9649, 0.8554], ["O", 0.1145, 0.8986, 0.9145], ["O", 0.1677, 0.8142, 0.9665], ["O", 0.4961, 0.5418, 0.8683], ["Si", 0.4929, 0.3466, 0.7895], ["O", 0.6527, 0.3164, 0.9647], ["O", 0.0285, 0.5293, 0.9638], ["O", 0.1381, 0.0022, 0.8177], ["O", 0.3251, 0.3846, 0.6653], ["Al", 0.0085, 0.1995, 0.7484], ["Si", 0.8982, 0.1905, 0.8038], ["Si", 0.8986, 0.0597, 0.857], ["O", 0.3636, 0.9222, 0.6698], ["Al", 0.6956, 0.5086, 0.6395], ["O", 0.0232, 0.9922, 0.9644], ["Si", 0.7397, 0.7462, 0.9414], ["Si", 0.5265, 0.0253, 0.6573], ["N", 0.3187, 0.3988, 0.9716], ["Si", 0.7667, 0.5145, 0.7065], ["O", 0.2565, 0.8461, 0.7202], ["O", 0.0633, 0.3317, 0.8027], ["O", 0.8439, 0.1801, 0.622], ["O", 0.3353, 0.9336, 0.827], ["N", 0.572, 0.8622, 0.7316]]}, "structure_after_r2scan": {"lattice_angstrom": [[9.228, 5.328, 0.0], [-9.228, 5.328, 0.0], [0.0, 0.0, 46.446]], "sites_fractional": [["Si", 0.0051, 0.5047, 0.5895], ["Si", 0.1722, 0.8366, 0.5892], ["Si", 0.0004, 0.0065, 0.5896], ["Si", 0.1654, 0.3343, 0.5888], ["Si", 0.3396, 0.6642, 0.5925], ["Si", 0.3349, 0.1721, 0.5934], ["Si", 0.5095, 0.504, 0.5899], ["Si", 0.6715, 0.836, 0.5906], ["Si", 0.5046, 0.0015, 0.5891], ["Si", 0.671, 0.3369, 0.589], ["Si", 0.8461, 0.6719, 0.5913], ["Si", 0.8331, 0.17, 0.5874], ["C", 0.1748, 0.6696, 0.5768], ["C", 0.3377, 0.0062, 0.5783], ["C", 0.1706, 0.1695, 0.577], ["C", 0.3378, 0.4993, 0.5776], ["C", 0.5023, 0.8327, 0.5773], ["C", 0.5006, 0.3341, 0.5772], ["C", 0.6749, 0.6702, 0.5773], ["C", 0.8337, 0.002, 0.5755], ["C", 0.6673, 0.1688, 0.5758], ["C", 0.8386, 0.5034, 0.5757], ["C", 0.0055, 0.8404, 0.577], ["C", 0.0019, 0.3376, 0.5754], ["Si", 0.1687, 0.667, 0.5361], ["Si", 0.3338, 0.0016, 0.5364], ["Si", 0.168, 0.167, 0.536], ["Si", 0.3341, 0.4997, 0.5361], ["Si", 0.4998, 0.8325, 0.5363], ["Si", 0.499, 0.3329, 0.5362], ["Si", 0.6687, 0.6672, 0.5362], ["Si", 0.8329, 0.9996, 0.5354], ["Si", 0.6668, 0.1671, 0.5353], ["Si", 0.8343, 0.5007, 0.5357], ["Si", 0.0001, 0.8343, 0.536], ["Si", 0.0002, 0.3345, 0.5352], ["C", 0.1667, 0.5, 0.5224], ["C", 0.3333, 0.8333, 0.5224], ["C", 0.1667, 1.0, 0.5224], ["C", 0.3333, 0.3333, 0.5224], ["C", 0.5, 0.6667, 0.5224], ["C", 0.5, 0.1667, 0.5224], ["C", 0.6667, 0.5, 0.5224], ["C", 0.8333, 0.8333, 0.5224], ["C", 0.6667, 1.0, 0.5224], ["C", 0.8333, 0.3333, 0.5224], ["C", 0.0, 0.6667, 0.5224], ["C", 0.0, 0.1667, 0.5224], ["Si", 0.1667, 0.5, 0.4816], ["Si", 0.3333, 0.8333, 0.4816], ["Si", 0.1667, 1.0, 0.4816], ["Si", 0.3333, 0.3333, 0.4816], ["Si", 0.5, 0.6667, 0.4816], ["Si", 0.5, 0.1667, 0.4816], ["Si", 0.6667, 0.5, 0.4816], ["Si", 0.8333, 0.8333, 0.4816], ["Si", 0.6667, 1.0, 0.4816], ["Si", 0.8333, 0.3333, 0.4816], ["Si", 0.0, 0.6667, 0.4816], ["Si", 0.0, 0.1667, 0.4816], ["C", 0.1667, 0.6667, 0.468], ["C", 0.3333, 0.0, 0.468], ["C", 0.1667, 0.1667, 0.468], ["C", 0.3333, 0.5, 0.468], ["C", 0.5, 0.8333, 0.468], ["C", 0.5, 0.3333, 0.468], ["C", 0.6667, 0.6667, 0.468], ["C", 0.8333, 0.0, 0.468], ["C", 0.6667, 0.1667, 0.468], ["C", 0.8333, 0.5, 0.468], ["C", 0.0, 0.8333, 0.468], ["C", 0.0, 0.3333, 0.468], ["Si", 0.1667, 0.6667, 0.4274], ["Si", 0.3333, 0.0, 0.4274], ["Si", 0.1667, 0.1667, 0.4274], ["Si", 0.3333, 0.5, 0.4274], ["Si", 0.5, 0.8333, 0.4274], ["Si", 0.5, 0.3333, 0.4274], ["Si", 0.6667, 0.6667, 0.4274], ["Si", 0.8333, 0.0, 0.4274], ["Si", 0.6667, 0.1667, 0.4274], ["Si", 0.8333, 0.5, 0.4274], ["Si", 0.0, 0.8333, 0.4274], ["Si", 0.0, 0.3333, 0.4274], ["C", 1.0, 0.5, 0.414], ["C", 0.1667, 0.8333, 0.414], ["C", 0.0, 0.0, 0.414], ["C", 0.1667, 0.3333, 0.414], ["C", 0.3333, 0.6667, 0.414], ["C", 0.3333, 0.1667, 0.414], ["C", 0.5, 0.5, 0.414], ["C", 0.6667, 0.8333, 0.414], ["C", 0.5, 1.0, 0.414], ["C", 0.6667, 0.3333, 0.414], ["C", 0.8333, 0.6667, 0.414], ["C", 0.8333, 0.1667, 0.414], ["Si", 1.0, 0.5, 0.3732], ["Si", 0.1667, 0.8333, 0.3732], ["Si", 0.0, 0.0, 0.3732], ["Si", 0.1667, 0.3333, 0.3732], ["Si", 0.3333, 0.6667, 0.3732], ["Si", 0.3333, 0.1667, 0.3732], ["Si", 0.5, 0.5, 0.3732], ["Si", 0.6667, 0.8333, 0.3732], ["Si", 0.5, 1.0, 0.3732], ["Si", 0.6667, 0.3333, 0.3732], ["Si", 0.8333, 0.6667, 0.3732], ["Si", 0.8333, 0.1667, 0.3732], ["C", 0.1667, 0.6667, 0.3596], ["C", 0.3333, 0.0, 0.3596], ["C", 0.1667, 0.1667, 0.3596], ["C", 0.3333, 0.5, 0.3596], ["C", 0.5, 0.8333, 0.3596], ["C", 0.5, 0.3333, 0.3596], ["C", 0.6667, 0.6667, 0.3596], ["C", 0.8333, 0.0, 0.3596], ["C", 0.6667, 0.1667, 0.3596], ["C", 0.8333, 0.5, 0.3596], ["C", 0.0, 0.8333, 0.3596], ["C", 0.0, 0.3333, 0.3596], ["H", 0.1667, 0.6667, 0.3366], ["H", 0.3333, 0.0, 0.3366], ["H", 0.1667, 0.1667, 0.3366], ["H", 0.3333, 0.5, 0.3366], ["H", 0.5, 0.8333, 0.3366], ["H", 0.5, 0.3333, 0.3366], ["H", 0.6667, 0.6667, 0.3366], ["H", 0.8333, 0.0, 0.3366], ["H", 0.6667, 0.1667, 0.3366], ["H", 0.8333, 0.5, 0.3366], ["H", 0.0, 0.8333, 0.3366], ["H", 0.0, 0.3333, 0.3366], ["Si", 0.9999, 0.4995, 0.9996], ["Si", 0.1622, 0.8284, 0.0017], ["Si", 0.0011, 0.9968, 0.9994], ["Si", 0.1867, 0.342, 0.0003], ["Si", 0.3285, 0.6665, 0.0025], ["Si", 0.3298, 0.1596, 0.9987], ["Si", 0.463, 0.4783, 0.9996], ["Si", 0.6604, 0.8243, 0.9981], ["Si", 0.4967, 0.9983, 0.0008], ["Si", 0.6604, 0.3301, 0.0003], ["Si", 0.8234, 0.6625, 0.9987], ["Si", 0.8242, 0.1645, 0.9969], ["C", 0.1613, 0.6637, 0.0156], ["C", 0.3294, 0.9956, 0.0137], ["C", 0.1645, 0.1629, 0.0133], ["C", 0.3283, 0.5078, 0.0182], ["C", 0.4999, 0.8329, 0.0128], ["C", 0.4937, 0.3287, 0.013], ["C", 0.6531, 0.6553, 0.0117], ["C", 0.8297, 0.9972, 0.0102], ["C", 0.6642, 0.1658, 0.0143], ["C", 0.8302, 0.4982, 0.0118], ["C", 0.9932, 0.8281, 0.0133], ["C", 0.0005, 0.3295, 0.0097], ["Si", 0.1656, 0.6657, 0.055], ["Si", 0.3327, 0.9997, 0.0542], ["Si", 0.1662, 0.1659, 0.0538], ["Si", 0.333, 0.5017, 0.0564], ["Si", 0.5005, 0.8332, 0.0539], ["Si", 0.4989, 0.3328, 0.0538], ["Si", 0.6629, 0.6634, 0.0532], ["Si", 0.8326, 0.9998, 0.0528], ["Si", 0.6665, 0.1665, 0.0542], ["Si", 0.8329, 0.5001, 0.0535], ["Si", 0.9985, 0.8321, 0.054], ["Si", 0.0005, 0.3322, 0.0528], ["C", 0.1667, 0.5, 0.0676], ["C", 0.3333, 0.8333, 0.0676], ["C", 0.1667, 1.0, 0.0676], ["C", 0.3333, 0.3333, 0.0676], ["C", 0.5, 0.6667, 0.0676], ["C", 0.5, 0.1667, 0.0676], ["C", 0.6667, 0.5, 0.0676], ["C", 0.8333, 0.8333, 0.0676], ["C", 0.6667, 1.0, 0.0676], ["C", 0.8333, 0.3333, 0.0676], ["C", 0.0, 0.6667, 0.0676], ["C", 0.0, 0.1667, 0.0676], ["Si", 0.1667, 0.5, 0.1084], ["Si", 0.3333, 0.8333, 0.1084], ["Si", 0.1667, 1.0, 0.1084], ["Si", 0.3333, 0.3333, 0.1084], ["Si", 0.5, 0.6667, 0.1084], ["Si", 0.5, 0.1667, 0.1084], ["Si", 0.6667, 0.5, 0.1084], ["Si", 0.8333, 0.8333, 0.1084], ["Si", 0.6667, 1.0, 0.1084], ["Si", 0.8333, 0.3333, 0.1084], ["Si", 0.0, 0.6667, 0.1084], ["Si", 0.0, 0.1667, 0.1084], ["C", 0.1667, 0.6667, 0.122], ["C", 0.3333, 0.0, 0.122], ["C", 0.1667, 0.1667, 0.122], ["C", 0.3333, 0.5, 0.122], ["C", 0.5, 0.8333, 0.122], ["C", 0.5, 0.3333, 0.122], ["C", 0.6667, 0.6667, 0.122], ["C", 0.8333, 0.0, 0.122], ["C", 0.6667, 0.1667, 0.122], ["C", 0.8333, 0.5, 0.122], ["C", 0.0, 0.8333, 0.122], ["C", 0.0, 0.3333, 0.122], ["Si", 0.1667, 0.6667, 0.1626], ["Si", 0.3333, 0.0, 0.1626], ["Si", 0.1667, 0.1667, 0.1626], ["Si", 0.3333, 0.5, 0.1626], ["Si", 0.5, 0.8333, 0.1626], ["Si", 0.5, 0.3333, 0.1626], ["Si", 0.6667, 0.6667, 0.1626], ["Si", 0.8333, 0.0, 0.1626], ["Si", 0.6667, 0.1667, 0.1626], ["Si", 0.8333, 0.5, 0.1626], ["Si", 0.0, 0.8333, 0.1626], ["Si", 0.0, 0.3333, 0.1626], ["C", 1.0, 0.5, 0.1761], ["C", 0.1667, 0.8333, 0.1761], ["C", 0.0, 0.0, 0.1761], ["C", 0.1667, 0.3333, 0.1761], ["C", 0.3333, 0.6667, 0.1761], ["C", 0.3333, 0.1667, 0.1761], ["C", 0.5, 0.5, 0.1761], ["C", 0.6667, 0.8333, 0.1761], ["C", 0.5, 1.0, 0.1761], ["C", 0.6667, 0.3333, 0.1761], ["C", 0.8333, 0.6667, 0.1761], ["C", 0.8333, 0.1667, 0.1761], ["Si", 1.0, 0.5, 0.2168], ["Si", 0.1667, 0.8333, 0.2168], ["Si", 0.0, 0.0, 0.2168], ["Si", 0.1667, 0.3333, 0.2168], ["Si", 0.3333, 0.6667, 0.2168], ["Si", 0.3333, 0.1667, 0.2168], ["Si", 0.5, 0.5, 0.2168], ["Si", 0.6667, 0.8333, 0.2168], ["Si", 0.5, 1.0, 0.2168], ["Si", 0.6667, 0.3333, 0.2168], ["Si", 0.8333, 0.6667, 0.2168], ["Si", 0.8333, 0.1667, 0.2168], ["C", 0.1667, 0.6667, 0.2304], ["C", 0.3333, 0.0, 0.2304], ["C", 0.1667, 0.1667, 0.2304], ["C", 0.3333, 0.5, 0.2304], ["C", 0.5, 0.8333, 0.2304], ["C", 0.5, 0.3333, 0.2304], ["C", 0.6667, 0.6667, 0.2304], ["C", 0.8333, 0.0, 0.2304], ["C", 0.6667, 0.1667, 0.2304], ["C", 0.8333, 0.5, 0.2304], ["C", 0.0, 0.8333, 0.2304], ["C", 0.0, 0.3333, 0.2304], ["H", 0.1667, 0.6667, 0.2535], ["H", 0.3333, 0.0, 0.2535], ["H", 0.1667, 0.1667, 0.2535], ["H", 0.3333, 0.5, 0.2535], ["H", 0.5, 0.8333, 0.2535], ["H", 0.5, 0.3333, 0.2535], ["H", 0.6667, 0.6667, 0.2535], ["H", 0.8333, 0.0, 0.2535], ["H", 0.6667, 0.1667, 0.2535], ["H", 0.8333, 0.5, 0.2535], ["H", 0.0, 0.8333, 0.2535], ["H", 0.0, 0.3333, 0.2535], ["O", 0.0459, 0.3536, 0.7376], ["O", 0.0193, 0.528, 0.625], ["Si", 0.4801, 0.5147, 0.8345], ["O", 0.6211, 0.9097, 0.8035], ["N", 0.8669, 0.6631, 0.6288], ["Si", 0.654, 0.2575, 0.7501], ["Si", 0.5383, 0.2106, 0.6985], ["O", 0.0418, 0.6751, 0.876], ["O", 0.06, 0.0602, 0.7662], ["O", 0.0713, 0.614, 0.7534], ["Si", 0.0313, 0.9675, 0.9302], ["N", 0.6363, 0.9697, 0.6766], ["O", 0.7705, 0.2078, 0.8157], ["N", 0.5741, 0.1354, 0.8607], ["Si", 0.6062, 0.9867, 0.7109], ["Si", 0.1648, 0.7901, 0.8982], ["Al", 0.199, 0.1829, 0.8835], ["Si", 0.2969, 0.2161, 0.6634], ["O", 0.7861, 0.1653, 0.9615], ["O", 0.8551, 0.8826, 0.6777], ["O", 0.1338, 0.319, 0.6241], ["O", 0.8601, 0.8688, 0.9222], ["O", 0.6257, 0.3508, 0.7221], ["O", 0.3701, 0.371, 0.9128], ["O", 0.4935, 0.5821, 0.7309], ["O", 0.185, 0.2991, 0.8576], ["Si", 0.1738, 0.6699, 0.9541], ["O", 0.8478, 0.4166, 0.8521], ["Si", 0.5271, 0.4778, 0.8994], ["O", 0.3247, 0.6675, 0.6967], ["O", 0.9038, 0.4787, 0.7098], ["O", 0.9192, 0.0604, 0.8217], ["Si", 0.0305, 0.6753, 0.6392], ["O", 0.7, 0.4885, 0.6763], ["Si", 0.2541, 0.7728, 0.6892], ["O", 0.9922, 0.0378, 0.6244], ["O", 0.6059, 0.3836, 0.892], ["O", 0.515, 0.003, 0.6241], ["O", 0.6749, 0.8347, 0.6253], ["O", 0.5832, 0.1577, 0.9176], ["O", 0.1434, 0.084, 0.676], ["Si", 0.1328, 0.7882, 0.7464], ["O", 0.3127, 0.6656, 0.9672], ["Si", 0.1718, 0.8499, 0.8139], ["Al", 0.2945, 0.267, 0.9438], ["Si", 0.0092, 0.5656, 0.8494], ["O", 0.4896, 0.8341, 0.8524], ["O", 0.0182, 0.821, 0.7309], ["O", 0.0211, 0.0387, 0.8739], ["N", 0.7511, 0.7888, 0.7624], ["O", 0.3193, 0.8909, 0.8824], ["Si", 0.9852, 0.1807, 0.6359], ["O", 0.6248, 0.6138, 0.9201], ["O", 0.8403, 0.1049, 0.7703], ["Si", 0.6341, 0.1624, 0.9507], ["Si", 0.6138, 0.8272, 0.8336], ["O", 0.566, 0.4772, 0.7705], ["O", 0.8549, 0.171, 0.8654], ["O", 0.316, 0.2134, 0.7839], ["O", 0.1881, 0.6858, 0.9199], ["Si", 0.4803, 0.6943, 0.7098], ["O", 0.1366, 0.142, 0.9216], ["O", 0.593, 0.6733, 0.8224], ["O", 0.8125, 0.6713, 0.9631], ["O", 0.5357, 0.5166, 0.6266], ["Si", 0.7577, 0.2348, 0.8504], ["Si", 0.9727, 0.4541, 0.7398], ["Al", 0.6747, 0.9013, 0.7696], ["Si", 0.1816, 0.0477, 0.7863], ["O", 0.8212, 0.3546, 0.758], ["O", 0.3507, 0.1541, 0.8833], ["O", 0.1605, 0.8218, 0.6243], ["O", 0.9645, 0.1712, 0.6704], ["O", 0.3319, 0.1504, 0.9637], ["O", 0.1228, 0.5077, 0.8463], ["O", 0.5967, 0.1854, 0.6688], ["Si", 0.6407, 0.6195, 0.7501], ["O", 0.6703, 0.3486, 0.6234], ["O", 0.5078, 0.0144, 0.9656], ["O", 0.7573, 0.6132, 0.728], ["O", 0.0997, 0.6921, 0.6721], ["N", 0.5836, 0.1186, 0.7247], ["O", 0.56, 0.2368, 0.7779], ["Si", 0.5193, 0.2061, 0.8897], ["O", 0.5121, 0.3874, 0.8224], ["N", 0.191, 0.8919, 0.7767], ["O", 0.6594, 0.8041, 0.9626], ["O", 0.0498, 0.6837, 0.8218], ["Al", 0.9252, 0.8956, 0.7453], ["O", 0.3527, 0.6413, 0.6275], ["Si", 0.9816, 0.0421, 0.6854], ["O", 0.9537, 0.0516, 0.7204], ["Al", 0.4141, 0.5482, 0.6496], ["O", 0.3284, 0.1799, 0.6301], ["O", 0.3934, 0.2074, 0.6907], ["O", 0.5455, 0.6775, 0.6772], ["Al", 0.6935, 0.8432, 0.6617], ["O", 0.7451, 0.8866, 0.8567], ["O", 0.3295, 0.4846, 0.8192], ["Si", 0.1691, 0.3953, 0.8334], ["Si", 0.4335, 0.9493, 0.8559], ["O", 0.1092, 0.8864, 0.9148], ["O", 0.1662, 0.8087, 0.9668], ["O", 0.4937, 0.529, 0.8686], ["Si", 0.4862, 0.3309, 0.7897], ["O", 0.651, 0.3107, 0.965], ["O", 0.026, 0.5242, 0.9644], ["O", 0.1345, 0.9839, 0.8188], ["O", 0.3237, 0.3783, 0.666], ["Al", 0.0042, 0.1822, 0.7489], ["Si", 0.8927, 0.1739, 0.8044], ["Si", 0.8936, 0.0407, 0.8571], ["O", 0.3705, 0.92, 0.6725], ["Al", 0.6956, 0.5038, 0.6398], ["O", 0.0223, 0.9878, 0.9647], ["Si", 0.7372, 0.7387, 0.9419], ["Si", 0.5301, 0.0184, 0.6576], ["N", 0.3178, 0.392, 0.9725], ["Si", 0.7668, 0.5036, 0.7069], ["O", 0.2533, 0.8318, 0.7212], ["O", 0.0561, 0.3172, 0.8045], ["O", 0.8428, 0.1764, 0.6228], ["O", 0.3317, 0.9149, 0.8271], ["N", 0.5692, 0.851, 0.7319]]}, "definitions": "The barrier for holes is the channel's valence edge less the insulator's, and that for electrons is the insulator's conduction edge less the channel's. By our own rule, the glass's valence edge passes over one filled level for every 20 anions, which in oxides usually puts it 0.2 to 0.7 eV under the highest, and with nitrogen can put it further. Its conduction edge passes over up to as many empty levels that are spread over fewer than ten atoms.", "run_times": ["r²SCAN and HSE06 on the channel's crystal (8 atoms): 8 s on 16 vCPUs (Intel Xeon).", "melt, quench and vibrations of the glass with PET-MAD, 6 runs (118 atoms): 1,769 to 3,896 s each on 4 vCPUs (AMD EPYC).", "r²SCAN relaxation of the glass in the DFT code, 6 runs (118 atoms): 90 to 330 s each on 16 vCPUs (AMD EPYC, Intel Xeon).", "levels of the glass in the DFT code, once with HSE06 and twice with dielectric-dependent PBE0, 6 runs (118 atoms): 316 to 517 s each on 16 vCPUs (AMD EPYC, Intel Xeon).", "melt and quench of the insulator on the channel with PET-MAD, 10 runs (292 atoms): 755 to 5,074 s each on 16 vCPUs (AMD EPYC, Intel Xeon).", "r²SCAN relaxation of the stack in the DFT code, 10 runs (388 atoms): 154 to 394 s each on 16 vCPUs (AMD EPYC, Intel Xeon)."]}